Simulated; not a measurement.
{"material": "amorphous SiO₂/largely crystalline HfO₂ with an oxide layer of 75% Tb and 25% Pr", "family": "dipole layers between amorphous silica and largely crystalline hafnia", "design": {"dopant": "Pr", "codopant": "Tb", "share": 75}, "added_cations_1e14_per_cm2": {"Pr": 1.81, "Tb": 5.44}, "method": "Learned potentials made this structure. NEP89 quenched the two films, and PET-MAD relaxed them, and then, with every mass set to 25 u, melted the middle of the stack at 5000 K, held it at 3200 K for 4.5 ps, cooled it to 1400 K in 9 ps and then to 100 K, and relaxed it. r²SCAN in our DFT code at 500 eV (PAW, Γ point, dipole correction) then relaxed it for up to 12 steps, towards 0.12 eV/Å. Atoms tagged 0 stayed where the potentials put them, and those tagged 2 moved as one body. The undoped stacks' and crystalline oxides' values were calculated beforehand in our DFT code, with the same PAW files. A threshold shift is the vacuum step of a blank, which is the same stack with a layer of HfO₂, less this stack's. The learned potential is poor for open 4f shells, so it melted La in place of Pr, and only the DFT relaxation tells the two apart. There Pr is trivalent, with its 4f electrons held in the core, so their levels are left out of the gap. The learned potential is poor for open 4f shells, so it melted Y in place of Tb, and only the DFT relaxation tells the two apart. There Tb is trivalent, with its 4f electrons held in the core, so their levels are left out of the gap.", "check_against_measurements": "This method missed its check: for six elements, differences between mean shifts were 0.32 V off, where 0.25 was allowed and predicting no change gives 0.44. That supports a large change's direction, and not its size. The other quantities are unchecked. No measured shift was compared for Pr. No measured shift was compared for Tb.", "limits": "There is no silicon channel, gate metal or fixed charge, and the layer was put at the interface by hand. The potentials have no explicit long-range electrostatics. PET-MAD's energies favour large dipoles more than r²SCAN's do, so it probably exaggerates differences between layers. The slab's free faces can set its gap. The melt's height is fixed by an assumed volume for each oxide, which the added thickness mostly repeats.", "note": "This is one small glass. Its step scatters from glass to glass by 0.6 to 1.2 V, depending on the layer, so only the mean of many is a prediction. A state's shares are as our DFT code divides it among the atoms, and another division would give other shares.", "caution": "Some of these results are doubtful; see the notes after them.", "zero_of_the_shifts": "The blank only adds HfO₂ to HfO₂, which should shift nothing, yet its vacuum step lies 0.26 ± 0.05 V from that of the stack with no layer, for an unknown cause. So the zero of these shifts is unsure by about that much, and those from the blank were mostly more negative than the measured ones.", "threshold_shift_of_all_cells_V": {"mean": -0.464, "standard_error": 0.074, "cells": 128, "mean_from_the_stack_with_no_layer": -0.199}, "r2SCAN": {"vacuum_step_hafnia_less_silica_eV": -0.429, "slab_gap_eV": 4.263, "highest_filled_state_shares": {"O": 0.95, "Si": 0.0, "Hf": 0.03, "Tb": 0.01, "Pr": 0.0}, "lowest_empty_state_shares": {"O": 0.43, "Si": 0.01, "Hf": 0.46, "Tb": 0.09, "Pr": 0.0}, "threshold_shift_V": -1.091, "largest_force_left_eV_per_angstrom": 0.076, "dopants": {"Pr": {"effective_coordination_number": 5.4, "oxygen_bond_angstrom": 2.411, "share_of_its_oxygens_on_Si": 0.5, "share_of_its_oxygens_on_Hf": 0.58}, "Tb": {"effective_coordination_number": 5.23, "oxygen_bond_angstrom": 2.279, "share_of_its_oxygens_on_Si": 0.57, "share_of_its_oxygens_on_Hf": 0.46}}, "Si_O_Si_bridges": 39, "oxygens_on_one_Si": 18, "O_O_bonds": 0}, "structure_from_the_learned_potentials": {"cell_angstrom": [10.5, 10.5, 30.0], "elements": "O Si O Si O O O Si O O Si Si O O Si Si O Si O Si O O O O O O Si O O Si Si O Si O O O O O O O O O Si O Si Si Si Si O O O O O O O O Si Si O O O O Si Si O O Si O O O O Si O O Hf O Hf O O O O O O O Hf Hf O Hf O O O O O O O O O O O Hf O Hf O O O Hf Hf O Hf O Hf O O O O Hf O O O O O Hf Hf Hf O Hf O Hf O O O O O Hf Hf O Hf Hf Hf O Hf O Hf O Tb Tb O O O O O O O Tb O Tb Pr Tb O O Tb O Pr O", "tags": "10011010111001110001011000111001110010000001100101111000100010110011111012112111111111122212211122222221211122212221212122211111222121122221112211111111111111111111", "positions_angstrom": [[5.379, 2.599, 12.534], [8.084, 5.656, 6.898], [2.458, 1.23, 8.094], [1.374, 5.746, 15.849], [5.77, 7.551, 10.499], [4.621, 7.228, 5.803], [2.29, 2.856, 10.195], [8.967, 0.831, 7.482], [1.729, 7.566, 11.119], [6.988, 9.48, 11.132], [1.506, 3.269, 11.574], [7.81, 8.662, 7.099], [7.625, 8.585, 8.732], [8.441, 7.208, 10.812], [5.2, 6.077, 11.135], [6.368, 8.908, 9.707], [8.011, 5.58, 8.526], [2.859, 3.557, 6.065], [8.404, 7.239, 6.571], [6.447, 7.344, 15.993], [5.014, 1.647, 7.54], [0.634, 8.456, 13.247], [6.825, 5.767, 15.747], [6.356, 9.006, 6.467], [0.539, 3.223, 8.262], [4.599, 8.04, 8.266], [6.263, 3.081, 11.272], [9.108, 4.77, 10.74], [4.692, 6.49, 12.594], [5.016, 5.669, 6.217], [3.93, 6.607, 8.692], [7.806, 2.701, 11.519], [1.238, 7.4, 9.536], [6.083, 4.724, 11.075], [9.648, 1.973, 6.533], [4.716, 5.544, 7.795], [1.281, 10.36, 11.258], [10.43, 6.488, 9.25], [6.643, 5.344, 6.133], [5.637, 10.237, 9.056], [2.336, 6.854, 8.45], [2.965, 3.714, 7.676], [6.07, 1.26, 8.687], [9.055, 4.11, 13.354], [5.306, 1.779, 13.957], [10.417, 3.417, 6.744], [4.815, 8.59, 6.737], [1.664, 8.995, 12.117], [9.85, 0.458, 8.776], [9.47, 9.615, 11.001], [8.121, 8.442, 13.159], [3.142, 8.836, 12.808], [3.934, 5.94, 10.152], [3.967, 4.629, 5.47], [7.546, 1.38, 8.04], [0.984, 8.976, 9.342], [8.377, 8.629, 11.594], [3.644, 0.997, 6.952], [3.87, 9.921, 6.522], [9.304, 4.615, 6.513], [2.153, 2.419, 12.779], [1.226, 3.705, 5.761], [8.968, 6.028, 9.806], [9.126, 3.599, 11.848], [8.76, 9.914, 6.694], [3.258, 1.998, 5.705], [0.126, 10.146, 10.02], [4.968, 0.207, 13.729], [5.841, 2.271, 9.927], [1.653, 4.837, 11.844], [10.253, 6.024, 15.607], [2.073, 2.758, 8.628], [10.473, 0.239, 18.585], [3.257, 9.098, 22.708], [2.197, 2.603, 14.687], [2.185, 9.895, 17.414], [1.504, 7.984, 22.994], [1.498, 7.86, 20.876], [2.739, 2.267, 18.601], [5.248, 7.394, 17.149], [8.289, 2.452, 20.792], [4.184, 2.476, 14.958], [2.02, 0.581, 15.091], [1.736, 5.088, 17.294], [3.358, 1.464, 20.328], [3.103, 6.537, 20.405], [5.113, 2.354, 20.886], [10.255, 0.071, 24.097], [8.504, 4.169, 24.523], [5.003, 4.168, 24.53], [4.899, 10.456, 19.976], [8.506, 1.363, 24.472], [1.507, 9.423, 24.521], [4.982, 7.418, 20.799], [3.504, 4.912, 19.393], [1.576, 2.638, 20.879], [10.254, 9.099, 22.707], [8.504, 9.421, 24.523], [5.004, 6.611, 24.473], [3.256, 5.318, 24.099], [10.252, 1.321, 22.512], [3.257, 0.068, 24.099], [1.502, 6.612, 24.466], [3.195, 7.992, 18.928], [1.501, 1.364, 24.469], [10.235, 1.359, 20.325], [10.171, 6.704, 20.39], [5.206, 10.286, 17.045], [6.755, 0.069, 24.099], [3.257, 3.849, 22.708], [8.503, 2.733, 22.997], [10.318, 8.007, 18.805], [6.751, 3.85, 22.709], [3.256, 1.322, 22.517], [5.005, 9.42, 24.526], [1.566, 3.845, 18.997], [6.749, 6.572, 22.517], [8.642, 10.462, 20.466], [6.752, 9.1, 22.707], [5.507, 2.952, 17.838], [10.254, 6.571, 22.512], [8.503, 7.984, 22.997], [6.753, 5.318, 24.101], [1.458, 9.17, 19.144], [6.313, 5.326, 19.05], [0.725, 0.704, 16.674], [8.713, 5.511, 19.832], [5.005, 8.976, 18.563], [1.508, 4.17, 24.523], [3.256, 6.572, 22.515], [5.008, 1.362, 24.475], [8.021, 3.023, 16.893], [8.506, 6.61, 24.467], [6.393, 1.626, 16.834], [6.891, 6.739, 20.306], [10.256, 3.847, 22.708], [5.005, 7.982, 22.998], [1.506, 2.733, 22.995], [10.256, 5.318, 24.096], [9.827, 9.944, 16.116], [6.841, 0.858, 20.48], [7.336, 0.887, 18.474], [5.004, 2.732, 22.999], [6.753, 1.324, 22.515], [5.483, 8.782, 12.834], [8.589, 4.411, 15.373], [0.629, 2.575, 16.002], [10.456, 2.743, 11.481], [2.171, 7.116, 15.393], [1.218, 5.411, 20.26], [6.664, 1.915, 14.831], [10.229, 2.959, 19.02], [7.823, 8.15, 16.351], [7.913, 3.691, 18.967], [1.704, 0.128, 20.443], [8.642, 9.424, 18.207], [4.678, 4.968, 17.428], [9.603, 8.197, 14.849], [8.528, 7.78, 20.978], [6.832, 8.413, 19.103], [2.454, 6.344, 13.071], [2.002, 4.716, 14.698], [3.467, 9.34, 15.473], [5.618, 8.071, 14.783]]}, "structure_after_r2SCAN": {"cell_angstrom": [10.5, 10.5, 30.0], "elements": "O Si O Si O O O Si O O Si Si O O Si Si O Si O Si O O O O O O Si O O Si Si O Si O O O O O O O O O Si O Si Si Si Si O O O O O O O O Si Si O O O O Si Si O O Si O O O O Si O O Hf O Hf O O O O O O O Hf Hf O Hf O O O O O O O O O O O Hf O Hf O O O Hf Hf O Hf O Hf O O O O Hf O O O O O Hf Hf Hf O Hf O Hf O O O O O Hf Hf O Hf Hf Hf O Hf O Hf O Tb Tb O O O O O O O Tb O Tb Pr Tb O O Tb O Pr O", "tags": "10011010111001110001011000111001110010000001100101111000100010110011111012112111111111122212211122222221211122212221212122211111222121122221112211111111111111111111", "positions_angstrom": [[5.44, 2.636, 12.526], [8.084, 5.656, 6.898], [2.458, 1.23, 8.094], [1.565, 5.903, 15.827], [5.801, 7.571, 10.486], [4.621, 7.228, 5.803], [2.315, 2.894, 10.184], [8.967, 0.831, 7.482], [1.773, 7.614, 11.098], [7.035, 9.502, 11.116], [1.545, 3.34, 11.565], [7.81, 8.662, 7.099], [7.625, 8.585, 8.732], [8.453, 7.213, 10.809], [5.249, 6.099, 11.125], [6.386, 8.925, 9.712], [8.011, 5.58, 8.526], [2.859, 3.557, 6.065], [8.404, 7.239, 6.571], [6.552, 7.472, 15.996], [5.014, 1.647, 7.54], [0.732, 8.542, 13.221], [6.929, 5.888, 15.793], [6.356, 9.006, 6.467], [0.539, 3.223, 8.262], [4.599, 8.04, 8.266], [6.312, 3.1, 11.256], [9.132, 4.76, 10.707], [4.758, 6.518, 12.586], [5.016, 5.669, 6.217], [3.93, 6.607, 8.692], [7.853, 2.712, 11.503], [1.24, 7.404, 9.537], [6.127, 4.741, 11.047], [9.648, 1.973, 6.533], [4.716, 5.544, 7.795], [1.32, 10.424, 11.203], [10.43, 6.488, 9.25], [6.643, 5.344, 6.133], [5.637, 10.237, 9.056], [2.336, 6.854, 8.45], [2.965, 3.714, 7.676], [6.07, 1.26, 8.687], [9.11, 4.177, 13.318], [5.417, 1.839, 13.962], [10.417, 3.417, 6.744], [4.815, 8.59, 6.737], [1.734, 9.073, 12.074], [9.85, 0.458, 8.776], [9.508, 9.622, 10.998], [8.187, 8.467, 13.153], [3.226, 8.925, 12.723], [3.964, 5.964, 10.161], [3.967, 4.629, 5.47], [7.546, 1.38, 8.04], [0.984, 8.976, 9.342], [8.416, 8.638, 11.587], [3.644, 0.997, 6.952], [3.87, 9.921, 6.522], [9.304, 4.615, 6.513], [2.251, 2.541, 12.767], [1.226, 3.705, 5.761], [8.972, 6.03, 9.804], [9.17, 3.611, 11.833], [8.76, 9.914, 6.694], [3.258, 1.998, 5.705], [0.147, 10.162, 10.008], [5.021, 0.274, 13.753], [5.869, 2.28, 9.921], [1.653, 4.914, 11.801], [10.437, 6.158, 15.6], [2.073, 2.758, 8.628], [10.628, 0.47, 18.54], [3.436, 9.356, 22.67], [2.351, 2.726, 14.671], [2.298, 10.073, 17.346], [1.684, 8.242, 22.955], [1.65, 8.122, 20.841], [2.99, 2.549, 18.577], [5.36, 7.569, 17.152], [8.463, 2.682, 20.744], [4.334, 2.587, 14.968], [2.127, 0.719, 15.019], [1.987, 5.287, 17.268], [3.568, 1.709, 20.29], [3.262, 6.801, 20.384], [5.312, 2.605, 20.84], [10.435, 0.329, 24.058], [8.683, 4.427, 24.484], [5.182, 4.426, 24.491], [5.065, 10.693, 19.943], [8.686, 1.621, 24.433], [1.686, 9.681, 24.482], [5.15, 7.687, 20.758], [3.674, 5.155, 19.43], [1.762, 2.896, 20.837], [10.434, 9.356, 22.669], [8.683, 9.678, 24.484], [5.184, 6.869, 24.434], [3.436, 5.576, 24.06], [10.431, 1.579, 22.473], [3.436, 0.326, 24.061], [1.681, 6.87, 24.427], [3.346, 8.241, 18.904], [1.68, 1.622, 24.43], [10.408, 1.609, 20.276], [10.321, 6.938, 20.35], [5.319, 10.456, 17.009], [6.934, 0.327, 24.06], [3.437, 4.107, 22.669], [8.682, 2.991, 22.958], [10.489, 8.226, 18.76], [6.93, 4.108, 22.67], [3.436, 1.58, 22.478], [5.185, 9.677, 24.487], [1.747, 4.071, 19.004], [6.929, 6.83, 22.478], [8.827, 10.698, 20.44], [6.932, 9.358, 22.668], [5.776, 3.181, 17.809], [10.434, 6.829, 22.474], [8.683, 8.242, 22.958], [6.933, 5.576, 24.062], [1.611, 9.407, 19.117], [6.461, 5.577, 19.026], [0.836, 0.853, 16.606], [8.862, 5.746, 19.793], [5.162, 9.185, 18.561], [1.687, 4.428, 24.484], [3.435, 6.83, 22.476], [5.188, 1.62, 24.436], [8.221, 3.125, 16.838], [8.685, 6.868, 24.428], [6.561, 1.796, 16.804], [7.06, 6.971, 20.283], [10.435, 4.105, 22.669], [5.184, 8.24, 22.959], [1.686, 2.991, 22.956], [10.435, 5.576, 24.057], [9.932, 10.087, 16.073], [7.026, 1.066, 20.462], [7.474, 1.04, 18.44], [5.183, 2.989, 22.961], [6.933, 1.582, 22.476], [5.53, 8.845, 12.814], [8.744, 4.553, 15.355], [0.806, 2.744, 15.989], [10.51, 2.765, 11.488], [2.344, 7.269, 15.339], [1.382, 5.674, 20.21], [6.805, 1.961, 14.778], [10.406, 3.204, 18.993], [7.924, 8.289, 16.32], [8.012, 3.904, 18.922], [1.889, 0.393, 20.375], [8.795, 9.616, 18.17], [4.803, 5.169, 17.46], [9.702, 8.314, 14.837], [8.699, 8.03, 20.933], [6.99, 8.622, 19.066], [2.526, 6.436, 13.032], [2.165, 4.848, 14.682], [3.598, 9.469, 15.464], [5.701, 8.144, 14.769]]}, "notes_on_the_results": {"known_limit": "Where our DFT code holds a lanthanide's 4f shell in the core, it uses pslibrary's PAW files with an added f projector. That projector was set by agreement with VASP, so a repeat in VASP isn't wholly independent. "}, "run_times": ["melt and quench of 2 cells with the learned potential PET-MAD, 64 runs (164 atoms): 2,642 to 5,636 s each on 4 vCPUs (AMD EPYC, Intel Xeon).", "r²SCAN relaxation in our DFT code, 128 runs (164 atoms): 145 to 1,518 s each on 16 vCPUs (AMD EPYC, Intel Xeon).", "HSE06 single point in our DFT code, 4 runs (164 atoms): 459 to 726 s each on 16 vCPUs (AMD EPYC)."]}